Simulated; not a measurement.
{"formula": "Pb2VO2(SeO3)2Cl", "space_group": "P2_1", "property": "relaxed structure and ground state", "method": {"name": "MS2", "program": "VASP 6.6.1", "in_general": "The crystal is relaxed with density functional theory in VASP, a plane-wave PAW code, using MS2, a meta-GGA functional, with spin. DFT starts from a learned potential's guess (PET-MAD or PET-OMat) where that lies near the starting structure, and from the starting structure too where the guess goes far. A few collinear magnetic orders are tried wherever a moment survives, and the relaxation keeps the starting symmetry unless such an order lowers it. All this is at 0 K, for perfectly ordered crystals, without zero-point energy, spin–orbit coupling, a Hubbard U or long-range dispersion forces. VASP gives the energies, forces and stresses, and our own optimiser moves the atoms and the cell, with the stress corrected for the finite cutoff. In our tests, runs on one structure settled in states up to 0.17 eV per atom apart, and volumes were up to 8% too small.", "caveats": ["Spin–orbit coupling, which is left out, may narrow this gap. In our tests on 186 insulators with lead, pooled over methods from PBE and r²SCAN to hybrids and G₀W₀, it took 0.3 eV off the gap in the median, and up to 1.4."]}, "structure": {"cell": {"a": 8.404, "b": 5.282, "c": 10.762, "beta": 112.23}, "sites": [["Pb", "2a", 0.1758, 0, 0.188], ["Pb", "2a", 0.299, 0.4598, 0.5019], ["V", "2a", 0.3522, 0.4733, 0.9402], ["Se", "2a", 0.1284, 0.9643, 0.8059], ["Se", "2a", 0.4894, 0.4534, 0.2733], ["Cl", "2a", 0.1246, 0.9429, 0.444], ["O", "2a", 0.086, 0.415, 0.2557], ["O", "2a", 0.1346, 0.2397, 0.8926], ["O", "2a", 0.1856, 0.7401, 0.9369], ["O", "2a", 0.3253, 0.3835, 0.1258], ["O", "2a", 0.334, 0.5193, 0.7862], ["O", "2a", 0.4176, 0.7099, 0.3346], ["O", "2a", 0.4397, 0.2263, 0.3696], ["O", "2a", 0.4713, 0.1551, 0.9659]], "relaxed_in": "MS2", "starting_structure": "a measured one from the Crystallography Open Database", "before_relaxation": {"space_group": "P2_1", "cell": {"a": 8.333, "b": 5.317, "c": 10.71, "beta": 111.7}, "sites": [["Pb", "2a", 0.1767, 0, 0.1829], ["Pb", "2a", 0.2927, 0.458, 0.5025], ["V", "2a", 0.3467, 0.4774, 0.9432], ["Se", "2a", 0.125, 0.9668, 0.808], ["Se", "2a", 0.4919, 0.4532, 0.2748], ["Cl", "2a", 0.1195, 0.9442, 0.4466], ["O", "2a", 0.0885, 0.4186, 0.2591], ["O", "2a", 0.1312, 0.2324, 0.8981], ["O", "2a", 0.174, 0.7419, 0.9349], ["O", "2a", 0.3269, 0.3834, 0.1282], ["O", "2a", 0.3293, 0.5123, 0.7878], ["O", "2a", 0.424, 0.7131, 0.3324], ["O", "2a", 0.4433, 0.233, 0.3738], ["O", "2a", 0.4784, 0.1561, 0.9692]]}}, "values": {"volume_Å3_per_atom": 15.79, "density_g_per_cm3": 5.91, "formation_energy_eV_per_atom": -1.366, "band_gap_eV": 1.56, "least_direct_gap_eV": 1.67, "magnetic_order": "none"}, "measured": ["Measured at an unlisted temperature: a = 8.333 Å, b = 5.317 Å, c = 10.710 Å and β = 111.70° (Cao et al., Inorganic Chemistry, 2014; COD 4340646). The relaxed volume is 0.3% larger. In the measured cell, the relaxed fractional coordinates put every atom within 0.10 Å of its measured place."], "notes_on_the_results": {"notes": ["Relaxed Pb₂VO₂(SeO₃)₂Cl: space group P2_1, 28 atoms in the primitive cell, 15.79 Å³ per atom, 5.91 g/cm³", "Neighbours: Pb1 has 5 O at 2.51 to 2.78 Å and 1 Cl at 2.96 Å [2 more O at 3.06 to 3.09 Å]. Pb2 has 6 O at 2.49 to 2.98 Å and 2 Cl at 2.89 and 3.05 Å. V has 6 O at 1.62 to 2.15 Å [VO₆ octahedron, uneven bonds, angles 73 to 104°]. Se1 and Se2 have 3 O at 1.69 to 1.76 Å [SeO₃ trigonal pyramid]. Cl has 3 Pb (1 at 2.89, 1 at 2.96 and 1 at 3.05 Å). O1 has 1 Se at 1.69 Å and 2 Pb at 2.51 and 2.59 Å. O2 and O4 have 1 Se at 1.70 to 1.72 Å, 1 V at 2.10 to 2.15 Å (Se–O–V 118 to 119°) and 1 Pb at 2.60 to 2.78 Å. O3 has 1 Se at 1.76 Å and 1 V at 1.98 Å (Se–O–V 118°). O5 has 1 V at 1.62 Å and 1 Pb at 2.98 Å (V–O–Pb 165°). O6 and O7 have 1 Se at 1.71 to 1.74 Å and 3 Pb at 2.49 to 2.71 Å. O8 has 2 V at 1.73 and 1.92 Å (148° apart). The shortest Pb–Se distance is 3.40 Å, V–V 3.52 Å and Pb–Pb 3.97 Å.", "DFT ends in this structure both from the starting structure and from a learned potential's guess.", "Formation energy: −1.366 eV per atom, from fcc Pb (space group Fm-3m), bcc V (space group Im-3m), trigonal Se (space group P3_121), Cl₂ molecules and O₂ molecules.", "Magnetism: no moments survive from a start with parallel spins.", "Band gap (MS2): 1.56 eV, indirect, from a point near k = (0.01, 0.42, −0.45) to Γ. The least direct gap is 1.67 eV, at the zone-boundary point k = (0, 0, 0.5). Spin–orbit coupling, which is left out, may narrow this gap. In our tests on 186 insulators with lead, pooled over methods from PBE and r²SCAN to hybrids and G₀W₀, it took 0.3 eV off the gap in the median, and up to 1.4. Here k is in the reciprocal axes of the conventional cell."]}, "run_times": {"this_calculation": ["The learned potential PET-OMat, first guess at the structure, which DFT may not use (28 atoms): 10 s on 4 vCPUs (Intel Xeon).", "VASP, MS2 single point, 3 runs (28 atoms): from 7.2 min (12 k-points, spin-polarised, light settings) to 7.9 min (50 k-points) on 16 vCPUs, summing to 23 min.", "The learned potential PET-OMat, finite-difference Hessian to precondition DFT's relaxation, 2 runs (28 atoms): 14 to 16 s each on 4 vCPUs (AMD EPYC).", "VASP, MS2 relaxation, 2 runs (28 atoms, 8 steps): 28 min (9 k-points) and 29 min (12 k-points) on 16 vCPUs (AMD EPYC).", "VASP, MS2 single point with band energies (28 atoms, 24 k-points, bands at 85 k-points): 38 min on 16 vCPUs (Intel Xeon).", "Together these used 32 vCPU-hours."]}}